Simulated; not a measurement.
{"formula": "BiGa2AlO6", "space_group": "C2/c", "property": "elastic stiffness", "method": {"name": "r²SCAN, from the stresses under small strains with the atoms relaxed, at 0 K", "program": "dft", "known_error": "In our tests of r²SCAN on semiconductors and insulators without moments, the bulk modulus was typically 6% from the measured one (167 crystals), and the shear modulus 4%, mostly too high (57)."}, "notes": ["The values leave out spin–orbit coupling.", "The remaining notes are on the crystal's structure and ground state.", "With spin–orbit coupling a gap in r²SCAN is usually too narrow, so it needn't be nearer the real one than the gap without."], "caution": "Some of these results are doubtful; see the notes after them.", "structure": {"cell": {"a": 11.132, "b": 8.834, "c": 6.272, "beta": 118.82}, "sites": [["Bi", "4e", 0, 0.2172, 0.25], ["Ga", "8f", 0.2034, 0.4414, 0.1716], ["Al", "4e", 0, 0.8258, 0.25], ["O", "8f", 0.0979, 0.2777, 0.0137], ["O", "8f", 0.112, 0.0778, 0.6749], ["O", "8f", 0.1553, 0.417, 0.4237]], "relaxed_in": "r²SCAN", "starting_structure": "a calculated one from the Alexandria database"}, "values": {"bulk_modulus_GPa": null, "shear_modulus_GPa": null, "young_modulus_GPa": null, "poisson_ratio": null, "elastically_stable": null, "elastic_constants_GPa": null, "density_g_per_cm3": 5.79}, "ground_state": {"method": "r²SCAN", "program": "dft", "energy_above_hull_meV_per_atom": 117, "magnetic_order": "none"}, "notes_on_the_results": {"notes": ["A strain of about 1% moves atoms by up to 0.25 Å, too far for the stresses to be taken as linear in it, so there are no reliable elastic constants. The crystal is very soft along that motion, or unstable. Atoms of the site O2, counting that element's sites in the structure's order, move furthest, one of them roughly along [01−1], under the strain ε₅ = −1.5%, ε₆ = +1.5% (x along a and y in the plane of a and b).", "A linear fit to the stresses all the same gives, in GPa, C₁₁ = 108, C₁₂ = 32.1, C₁₃ = 54.8, C₂₂ = 107, C₂₃ = 68.4, C₃₃ = 170, C₄₄ = 2.2, C₅₅ = 53.9, C₆₆ = 34.3, C₁₅ = −2.4, C₂₅ = 15.2, C₃₅ = −9.4, C₄₆ = 4.0 (atoms relaxed under strains of about 1%, x along a and y in the plane of a and b). Hill's mean of those gives a bulk modulus of 72.8 GPa and a shear modulus of 20.2 GPa. These numbers may be far off, and don't count as results.", "The remaining notes are on the crystal's structure and ground state.", "Without spin–orbit coupling, a wide gap in r²SCAN of an oxide of Bi is typically within about 10% of the measured edge of absorption."]}, "run_times": {"this_property": ["r²SCAN relaxation in a fixed cell for the elastic constants, 8 runs (20 atoms, 75 k-points): from 11 s (7 steps) to 35 s (10 steps) on 16 vCPUs (AMD EPYC), summing to 3.2 min."]}}